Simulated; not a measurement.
{"material": "HfSi₂ on 3C-SiC(110)", "family": "contacts to silicon carbide", "design": {"semiconductor": "3C-SiC", "face": "(110)", "contact": "HfSi2"}, "name": "HfSi₂ on 3C-SiC(110)", "semiconductor": "3C-SiC", "semiconductor_face": "(110)", "contact": "HfSi2", "contact_structure": "C49", "contact_space_group": "Cmcm", "spin": "none, so any magnetic order is left out", "terminating_element": null, "segregated_element": null, "method": "Periodic cells of alternating semiconductor and contact, each with two interfaces and its own orientation of the contact, which takes the strain. The learned potential PET-MAD chose each cell's endings and arrangement. Our DFT code then relaxed all but the semiconductor's middle in r²SCAN (PAW, 480 eV). A barrier joins r²SCAN's Fermi level to the bulk's HSE06 band edges through the electrostatic potential in that middle, with spin–orbit coupling in the valence edge. It and the interface energy are means of the cell's two interfaces. The interface energy is against the bulk semiconductor and the strained contact, whose strain energy is the learned potential's, at the chemical potentials given, which are in the middle of any range that is left free, and against the pure element for any added atoms. That with no reservoir has each cell at the potentials that favour it least, of those that the two crystals allow. A relaxation has settled once its forces are under 0.12 eV/Å and the next step promises under 0.03 eV, or once they are under 0.35 eV/Å and two steps have gained under 0.03 eV.", "check_against_measurements": {"summary": "This method failed its comparison with measurements on such contacts. Against 8 published barriers of cleanly laid or reacted contacts on bare 6H-SiC, it was 0.39 eV off (root mean square), and 0.18 eV too high on average. Seven more, on oxygen-covered 3C-SiC, were 0.71 eV too low. Over all 15, the difference between two contacts was 0.51 eV off, which is worse than the 0.41 eV of predicting none, and had the right sign in only 12 of 23 pairs that differ by 0.2 eV or more. Most compounds, and interface energies, are unchecked. The calculated gaps are 0.11 to 0.14 eV under the measured ones in Hara's thesis (Kyoto University). So these values are this method's, and aren't known to be a real contact's.", "properties": {}}, "notes": ["every interface is clean and at 0 K; the search lets the outer 3 to 4 Å of each crystal mix, which for a reactive metal can take up most or all of the contact, as that may be only 11 Å thick", "the search is short and can miss the lowest arrangement, and the barriers have no image lowering or band bending", "the k-mesh is shifted to leave out the zone's centre, so states at a band's very edge aren't sampled; a negative barrier means that the Fermi level lies in the band, and its size is rough", "VASP supplied the band edges' small steps from the k-mesh to the true extrema, and the spin–orbit shift"], "electron_barrier_eV": 0.62, "hole_barrier_eV": 1.6, "hse06_band_gap_eV": 2.22, "interface_energy_J_per_m2": 2.18, "interface_energy_with_no_reservoir_J_per_m2": 2.51, "values_are": "means over the cells", "cells_without_a_result": 0, "barrier_standard_error_eV": 0.16, "barrier_standard_error_is": "from the 0.27 eV by which such a contact's cells usually scatter", "chemical_potentials_against_the_elements_eV": {"Si": -0.36, "C": -0.36, "Hf": -0.98}, "cells": [{"contact_face": "(010)", "contact_strains_percent": [4.8, -4.0], "area_angstrom2": 67.0, "formula": "C70Hf30Si118", "electron_barrier_eV": 0.7, "hole_barrier_eV": 1.52, "interface_energy_J_per_m2": 2.01, "k_mesh": [6, 2, 1], "largest_force_eV_per_angstrom": 0.061, "relaxation_settled": true, "thickest_mixed_layer_angstrom": 0.0, "contact_atoms": 78, "contact_atoms_over_3.6_angstrom_from_the_semiconductors": 60, "structure_from_the_learned_potential": {"lattice_angstrom": [[3.079, 4.354, 0.0], [-9.236, 8.707, 0.0], [-1.846, 3.91, 41.415]], "species": ["Hf", "Hf", "Hf", "Hf", "Hf", "Si", "Si", "Si", "Si", "Si", "Si", "Si", "Si", "Si", "Hf", "Hf", "Hf", "Hf", "Hf", "C", "C", "C", "Si", "C", "Si", "C", "Si", "Si", "Si", "Si", "Si", "C", "C", "Si", "Si", "Si", "C", "C", "C", "C", "C", "C", "Si", "C", "Si", "C", "Si", "Si", "Si", "Si", "C", "Si", "C", "Si", "C", "Si", "C", "Si", "C", "Si", "C", "Si", "C", "Si", "C", "Si", "C", "Si", "C", "Si", "C", "Si", "C", "Si", "C", "Si", "C", "Si", "C", "Si", "C", "Si", "C", "Si", "C", "Si", "C", "Si", "C", "Si", "C", "Si", "C", "Si", "C", "Si", "C", "Si", "C", "Si", "C", "Si", "C", "Si", "C", "Si", "C", "Si", "C", "Si", "C", "Si", "C", "Si", "C", "Si", "C", "Si", "C", "Si", "C", "Si", "C", "Si", "C", "Si", "C", "Si", "C", "Si", "Si", "Si", "C", "Si", "C", "Si", "C", "C", "C", "C", "C", "C", "Si", "Si", "Si", "C", "C", "Si", "Si", "Si", "Si", "Si", "C", "Si", "C", "Si", "C", "C", "C", "Hf", "Hf", "Hf", "Hf", "Hf", "Si", "Si", "Si", "Si", "Si", "Si", "Si", "Si", "Si", "Hf", "Hf", "Hf", "Hf", "Hf", "Si", "Si", "Si", "Si", "Si", "Si", "Si", "Si", "Si", "Si", "Hf", "Hf", "Hf", "Hf", "Hf", "Si", "Si", "Si", "Si", "Si", "Si", "Si", "Si", "Si", "Si", "Hf", "Hf", "Hf", "Hf", "Hf", "Si", "Si", "Si", "Si", "Si", "Si", "Si", "Si", "Si", "Si"], "cartesian_positions_angstrom": [[-1.673, 1.691, -15.066], [-7.279, 11.217, -15.049], [-2.382, 5.11, -15.012], [-6.565, 7.73, -14.987], [-2.953, 8.562, -14.945], [-0.2, 3.95, -14.313], [-8.789, 8.947, -14.266], [-5.072, 9.984, -14.152], [-4.473, 6.348, -14.102], [-0.549, 6.055, -13.13], [-4.135, 4.257, -12.915], [0.188, 2.147, -12.92], [-4.803, 8.176, -12.645], [-5.503, 11.72, -12.35], [1.55, 4.494, -12.203], [-7.036, 9.498, -12.12], [-1.726, 3.534, -11.979], [-6.272, 6.002, -11.907], [-2.843, 6.582, -11.823], [1.53, 5.519, -10.14], [-1.68, 5.409, -10.072], [-4.663, 5.524, -10.038], [-0.056, 4.453, -10.012], [-4.529, 9.781, -9.974], [0.073, 0.117, -9.991], [-7.592, 9.793, -9.977], [-3.213, 4.367, -9.925], [-3.044, 8.668, -9.9], [-6.052, 8.739, -9.843], [-1.545, 2.189, -8.564], [1.567, 2.206, -8.522], [-6.132, 11.999, -8.517], [0.003, 3.283, -8.516], [-4.596, 10.891, -8.49], [-1.58, 6.458, -8.498], [-4.626, 6.517, -8.457], [-3.135, 3.208, -8.457], [-6.137, 7.605, -8.401], [-3.073, 7.574, -8.394], [1.542, 5.456, -6.983], [-7.689, 9.828, -6.946], [-1.552, 5.404, -6.938], [0.011, 0.026, -6.951], [-4.616, 9.81, -6.925], [0.006, 4.35, -6.947], [-4.62, 5.427, -6.918], [-3.096, 4.321, -6.917], [-3.082, 8.708, -6.897], [-6.155, 8.729, -6.897], [-4.619, 10.894, -5.386], [-6.155, 7.622, -5.378], [-1.545, 6.514, -5.395], [-3.085, 3.247, -5.382], [-4.618, 6.527, -5.384], [-3.08, 7.61, -5.376], [-7.694, 10.894, -5.393], [-6.155, 11.989, -5.404], [-1.537, 2.173, -5.407], [0.002, 3.269, -5.398], [-6.157, 8.708, -3.848], [-4.618, 9.796, -3.848], [-3.079, 4.354, -3.848], [-1.539, 5.442, -3.848], [-3.079, 8.708, -3.848], [-4.618, 5.442, -3.848], [-9.236, 8.708, -3.848], [-7.696, 9.796, -3.848], [0.0, 4.354, -3.848], [1.539, 5.442, -3.848], [-4.618, 10.884, -2.309], [-6.157, 7.619, -2.309], [-1.539, 6.531, -2.309], [-3.079, 3.265, -2.309], [-4.618, 6.531, -2.309], [-3.079, 7.619, -2.309], [-7.696, 10.884, -2.309], [-6.157, 11.973, -2.309], [-1.539, 2.177, -2.309], [0.0, 3.265, -2.309], [-6.157, 8.708, -0.77], [-4.618, 9.796, -0.77], [-3.079, 4.354, -0.77], [-1.539, 5.442, -0.77], [-3.079, 8.708, -0.77], [-4.618, 5.442, -0.77], [-9.236, 8.708, -0.77], [-7.696, 9.796, -0.77], [0.0, 4.354, -0.77], [1.539, 5.442, -0.77], [-4.618, 10.884, 0.77], [-6.157, 7.619, 0.77], [-1.539, 6.531, 0.77], [-3.079, 3.265, 0.77], [-4.618, 6.531, 0.77], [-3.079, 7.619, 0.77], [-7.696, 10.884, 0.77], [-6.157, 11.973, 0.77], [-1.539, 2.177, 0.77], [0.0, 3.265, 0.77], [-6.157, 8.708, 2.309], [-4.618, 9.796, 2.309], [-3.079, 4.354, 2.309], [-1.539, 5.442, 2.309], [-3.079, 8.708, 2.309], [-4.618, 5.442, 2.309], [-9.236, 8.708, 2.309], [-7.696, 9.796, 2.309], [0.0, 4.354, 2.309], [1.539, 5.442, 2.309], [-4.618, 10.884, 3.848], [-6.157, 7.619, 3.848], [-1.539, 6.531, 3.848], [-3.079, 3.265, 3.848], [-4.618, 6.531, 3.848], [-3.079, 7.619, 3.848], [-7.696, 10.884, 3.848], [-6.157, 11.973, 3.848], [-1.539, 2.177, 3.848], [0.0, 3.265, 3.848], [-6.157, 8.703, 5.385], [-4.619, 9.786, 5.374], [-3.075, 4.348, 5.408], [-1.537, 5.445, 5.397], [-3.084, 8.689, 5.396], [-4.624, 5.422, 5.381], [-9.236, 8.716, 5.387], [-7.695, 9.798, 5.377], [0.002, 4.362, 5.395], [1.541, 5.457, 5.403], [1.542, 2.197, 6.898], [-4.621, 10.883, 6.896], [-4.635, 6.496, 6.916], [-6.158, 7.602, 6.917], [-1.533, 6.524, 6.947], [-6.154, 11.984, 6.924], [-1.528, 2.2, 6.952], [-3.09, 7.578, 6.937], [0.008, 3.295, 6.947], [-3.075, 3.276, 6.982], [-4.612, 9.747, 8.39], [-7.675, 9.778, 8.4], [-4.674, 5.382, 8.454], [-6.165, 8.689, 8.457], [-9.214, 8.711, 8.492], [-3.119, 8.632, 8.497], [-1.536, 5.456, 8.515], [1.565, 5.465, 8.517], [0.028, 4.38, 8.524], [-3.084, 4.364, 8.562], [-7.588, 10.91, 9.846], [-4.583, 10.841, 9.896], [-4.749, 6.54, 9.921], [0.106, 3.256, 9.978], [-1.468, 2.291, 9.993], [-6.065, 11.952, 9.974], [-1.593, 6.625, 10.013], [-6.199, 7.693, 10.035], [-3.216, 7.583, 10.072], [-3.086, 3.339, 10.138], [-4.384, 8.758, 11.825], [-7.811, 8.175, 11.909], [-3.263, 5.718, 11.981], [0.652, 2.963, 12.12], [0.011, 6.674, 12.207], [-0.891, 0.831, 12.374], [-6.347, 10.35, 12.634], [-1.353, 4.326, 12.922], [-5.677, 6.438, 12.909], [-2.092, 8.229, 13.132], [-6.016, 8.522, 14.104], [-6.614, 12.149, 14.152], [-1.095, 2.419, 14.273], [-1.739, 6.125, 14.318], [-4.493, 10.733, 14.946], [-8.11, 9.902, 14.988], [-3.924, 7.285, 15.015], [0.419, 4.684, 15.05], [-3.215, 3.867, 15.068], [-5.744, 6.815, 17.048], [-6.312, 10.339, 17.05], [-0.767, 0.765, 17.077], [-1.394, 4.246, 17.108], [-2.033, 7.729, 17.083], [-4.156, 9.042, 17.085], [-7.87, 8.143, 17.087], [0.764, 2.926, 17.117], [0.146, 6.433, 17.144], [-3.577, 5.564, 17.128], [-5.411, 5.11, 19.215], [-6.023, 8.587, 19.178], [-6.63, 12.074, 19.192], [-1.081, 2.497, 19.211], [-1.706, 5.989, 19.21], [-4.487, 10.767, 19.918], [-8.162, 9.898, 19.92], [0.456, 4.679, 19.925], [-3.243, 3.811, 19.918], [-3.871, 7.29, 19.913], [-4.18, 9.027, 21.505], [-7.867, 8.156, 21.501], [0.77, 2.932, 21.504], [0.148, 6.423, 21.503], [-3.552, 5.551, 21.502], [-6.326, 10.329, 22.238], [-0.777, 0.756, 22.225], [-1.388, 4.239, 22.208], [-2.016, 7.729, 22.208], [-5.719, 6.85, 22.202], [-4.464, 10.777, 24.331], [-8.176, 9.881, 24.328], [0.456, 4.663, 24.297], [-3.242, 3.814, 24.272], [-3.886, 7.297, 24.287], [-6.047, 8.558, 24.367], [-6.614, 12.082, 24.365], [-1.072, 2.507, 24.34], [-1.699, 5.988, 24.308], [-5.415, 5.116, 24.334]]}, "structure_relaxed_in_r2scan": {"lattice_angstrom": [[3.079, 4.354, 0.0], [-9.236, 8.707, 0.0], [-1.946, 3.899, 41.496]], "species": ["Hf", "Hf", "Hf", "Hf", "Hf", "Si", "Si", "Si", "Si", "Si", "Si", "Si", "Si", "Si", "Hf", "Hf", "Hf", "Hf", "Hf", "C", "C", "C", "Si", "C", "Si", "C", "Si", "Si", "Si", "Si", "Si", "C", "C", "Si", "Si", "Si", "C", "C", "C", "C", "C", "C", "Si", "C", "Si", "C", "Si", "Si", "Si", "Si", "C", "Si", "C", "Si", "C", "Si", "C", "Si", "C", "Si", "C", "Si", "C", "Si", "C", "Si", "C", "Si", "C", "Si", "C", "Si", "C", "Si", "C", "Si", "C", "Si", "C", "Si", "C", "Si", "C", "Si", "C", "Si", "C", "Si", "C", "Si", "C", "Si", "C", "Si", "C", "Si", "C", "Si", "C", "Si", "C", "Si", "C", "Si", "C", "Si", "C", "Si", "C", "Si", "C", "Si", "C", "Si", "C", "Si", "C", "Si", "C", "Si", "C", "Si", "C", "Si", "C", "Si", "C", "Si", "C", "Si", "Si", "Si", "C", "Si", "C", "Si", "C", "C", "C", "C", "C", "C", "Si", "Si", "Si", "C", "C", "Si", "Si", "Si", "Si", "Si", "C", "Si", "C", "Si", "C", "C", "C", "Hf", "Hf", "Hf", "Hf", "Hf", "Si", "Si", "Si", "Si", "Si", "Si", "Si", "Si", "Si", "Hf", "Hf", "Hf", "Hf", "Hf", "Si", "Si", "Si", "Si", "Si", "Si", "Si", "Si", "Si", "Si", "Hf", "Hf", "Hf", "Hf", "Hf", "Si", "Si", "Si", "Si", "Si", "Si", "Si", "Si", "Si", "Si", "Hf", "Hf", "Hf", "Hf", "Hf", "Si", "Si", "Si", "Si", "Si", "Si", "Si", "Si", "Si", "Si"], "cartesian_positions_angstrom": [[-1.494, 1.707, -15.063], [-7.131, 11.263, -15.012], [-2.292, 5.068, -15.006], [-6.427, 7.771, -15.005], [-2.754, 8.578, -14.945], [-0.092, 4.046, -14.181], [-8.63, 8.992, -14.238], [-4.902, 10.025, -14.157], [-4.328, 6.444, -14.145], [-0.572, 6.943, -13.819], [-4.029, 4.606, -12.672], [0.279, 2.182, -12.882], [-4.621, 8.226, -12.621], [-5.363, 11.845, -12.355], [1.622, 4.516, -12.194], [-6.827, 9.629, -12.089], [-1.742, 3.474, -11.921], [-6.186, 6.123, -11.849], [-2.486, 6.749, -11.908], [1.52, 5.561, -10.165], [-1.668, 5.377, -10.157], [-4.72, 5.512, -9.965], [-0.029, 4.454, -9.997], [-4.575, 9.75, -10.0], [0.072, 0.121, -9.988], [-7.592, 9.764, -9.961], [-3.269, 4.363, -9.955], [-3.067, 8.631, -9.923], [-6.084, 8.675, -9.823], [-1.558, 2.206, -8.547], [1.557, 2.199, -8.516], [-6.154, 12.001, -8.514], [-0.0, 3.287, -8.51], [-4.625, 10.872, -8.496], [-1.59, 6.456, -8.517], [-4.648, 6.505, -8.424], [-3.148, 3.219, -8.463], [-6.164, 7.574, -8.37], [-3.097, 7.554, -8.397], [1.533, 5.457, -6.979], [-7.702, 9.825, -6.939], [-1.561, 5.398, -6.952], [0.001, 0.023, -6.95], [-4.634, 9.794, -6.929], [-0.001, 4.351, -6.944], [-4.629, 5.414, -6.896], [-3.108, 4.314, -6.917], [-3.092, 8.695, -6.901], [-6.176, 8.72, -6.89], [-4.625, 10.887, -5.39], [-6.165, 7.617, -5.372], [-1.55, 6.513, -5.4], [-3.088, 3.245, -5.379], [-4.625, 6.524, -5.379], [-3.087, 7.607, -5.374], [-7.7, 10.893, -5.392], [-6.161, 11.985, -5.404], [-1.542, 2.174, -5.405], [-0.003, 3.27, -5.395], [-6.157, 8.708, -3.848], [-4.618, 9.796, -3.848], [-3.079, 4.354, -3.848], [-1.539, 5.442, -3.848], [-3.079, 8.708, -3.848], [-4.618, 5.442, -3.848], [-9.236, 8.708, -3.848], [-7.696, 9.796, -3.848], [0.0, 4.354, -3.848], [1.539, 5.442, -3.848], [-4.618, 10.884, -2.309], [-6.157, 7.619, -2.309], [-1.539, 6.531, -2.309], [-3.079, 3.265, -2.309], [-4.618, 6.531, -2.309], [-3.079, 7.619, -2.309], [-7.696, 10.884, -2.309], [-6.157, 11.973, -2.309], [-1.539, 2.177, -2.309], [0.0, 3.265, -2.309], [-6.157, 8.708, -0.77], [-4.618, 9.796, -0.77], [-3.079, 4.354, -0.77], [-1.539, 5.442, -0.77], [-3.079, 8.708, -0.77], [-4.618, 5.442, -0.77], [-9.236, 8.708, -0.77], [-7.696, 9.796, -0.77], [0.0, 4.354, -0.77], [1.539, 5.442, -0.77], [-4.618, 10.884, 0.77], [-6.157, 7.619, 0.77], [-1.539, 6.531, 0.77], [-3.079, 3.265, 0.77], [-4.618, 6.531, 0.77], [-3.079, 7.619, 0.77], [-7.696, 10.884, 0.77], [-6.157, 11.973, 0.77], [-1.539, 2.177, 0.77], [0.0, 3.265, 0.77], [-6.157, 8.708, 2.309], [-4.618, 9.796, 2.309], [-3.079, 4.354, 2.309], [-1.539, 5.442, 2.309], [-3.079, 8.708, 2.309], [-4.618, 5.442, 2.309], [-9.236, 8.708, 2.309], [-7.696, 9.796, 2.309], [0.0, 4.354, 2.309], [1.539, 5.442, 2.309], [-4.618, 10.884, 3.848], [-6.157, 7.619, 3.848], [-1.539, 6.531, 3.848], [-3.079, 3.265, 3.848], [-4.618, 6.531, 3.848], [-3.079, 7.619, 3.848], [-7.696, 10.884, 3.848], [-6.157, 11.973, 3.848], [-1.539, 2.177, 3.848], [0.0, 3.265, 3.848], [-6.168, 8.702, 5.378], [-4.63, 9.785, 5.373], [-3.085, 4.351, 5.404], [-1.546, 5.447, 5.395], [-3.094, 8.69, 5.399], [-4.631, 5.422, 5.379], [-9.247, 8.712, 5.389], [-7.708, 9.795, 5.372], [-0.008, 4.363, 5.392], [1.532, 5.455, 5.404], [1.513, 2.192, 6.889], [-4.639, 10.874, 6.899], [-4.656, 6.492, 6.915], [-6.176, 7.594, 6.896], [-1.548, 6.528, 6.943], [-6.181, 11.974, 6.927], [-1.546, 2.201, 6.95], [-3.108, 7.575, 6.95], [-0.014, 3.296, 6.938], [-3.093, 3.28, 6.978], [-4.646, 9.734, 8.394], [-7.714, 9.756, 8.371], [-4.699, 5.396, 8.458], [-6.198, 8.687, 8.423], [-9.253, 8.698, 8.493], [-3.141, 8.634, 8.514], [-1.554, 5.463, 8.507], [1.53, 5.471, 8.515], [0.005, 4.378, 8.515], [-3.111, 4.381, 8.545], [-7.636, 10.859, 9.823], [-4.617, 10.81, 9.919], [-4.823, 6.543, 9.946], [0.085, 3.236, 9.96], [-1.487, 2.299, 9.99], [-6.125, 11.927, 9.991], [-1.59, 6.63, 9.994], [-6.271, 7.694, 9.966], [-3.226, 7.555, 10.152], [-3.119, 3.382, 10.162], [-4.093, 8.912, 11.9], [-7.771, 8.286, 11.85], [-3.318, 5.647, 11.914], [0.804, 3.084, 12.09], [0.042, 6.683, 12.191], [-0.796, 0.941, 12.361], [-6.218, 10.396, 12.614], [-1.313, 4.35, 12.885], [-5.622, 6.764, 12.657], [-2.172, 9.11, 13.807], [-5.93, 8.607, 14.134], [-6.506, 12.187, 14.155], [-0.996, 2.451, 14.239], [-1.691, 6.222, 14.169], [-4.36, 10.743, 14.936], [-8.032, 9.935, 14.995], [-3.897, 7.233, 14.996], [0.5, 4.723, 15.007], [-3.098, 3.876, 15.055], [-5.666, 6.819, 17.067], [-6.231, 10.349, 17.049], [-0.698, 0.768, 17.084], [-1.313, 4.263, 17.103], [-1.965, 7.715, 17.084], [-4.097, 9.026, 17.093], [-7.8, 8.142, 17.081], [0.836, 2.952, 17.112], [0.204, 6.431, 17.142], [-3.5, 5.558, 17.134], [-5.35, 5.104, 19.216], [-5.956, 8.591, 19.186], [-6.569, 12.076, 19.202], [-1.02, 2.496, 19.215], [-1.645, 5.985, 19.224], [-4.425, 10.767, 19.944], [-8.103, 9.896, 19.944], [0.515, 4.675, 19.951], [-3.186, 3.804, 19.94], [-3.814, 7.283, 19.941], [-4.13, 9.022, 21.538], [-7.811, 8.153, 21.541], [0.817, 2.928, 21.544], [0.2, 6.419, 21.536], [-3.503, 5.542, 21.54], [-6.273, 10.33, 22.296], [-0.725, 0.753, 22.284], [-1.34, 4.236, 22.272], [-1.965, 7.724, 22.262], [-5.668, 6.842, 22.271], [-4.424, 10.762, 24.393], [-8.126, 9.882, 24.404], [0.51, 4.692, 24.374], [-3.201, 3.816, 24.345], [-3.826, 7.295, 24.351], [-5.997, 8.554, 24.418], [-6.563, 12.084, 24.436], [-1.03, 2.503, 24.403], [-1.646, 5.996, 24.384], [-5.374, 5.098, 24.401]]}}, {"contact_face": "(010)", "contact_strains_percent": [5.1, -4.2], "area_angstrom2": 67.0, "formula": "C80Hf30Si130", "electron_barrier_eV": 0.65, "hole_barrier_eV": 1.57, "interface_energy_J_per_m2": 2.15, "k_mesh": [6, 2, 1], "largest_force_eV_per_angstrom": 0.212, "relaxation_settled": true, "thickest_mixed_layer_angstrom": 0.0, "contact_atoms": 80, "contact_atoms_over_3.6_angstrom_from_the_semiconductors": 60, "structure_from_the_learned_potential": {"lattice_angstrom": [[3.079, 4.354, 0.0], [-9.236, 8.707, 0.0], [-0.292, 1.756, 44.767]], "species": ["Hf", "Hf", "Hf", "Hf", "Hf", "Si", "Si", "Si", "Si", "Si", "Si", "Si", "Si", "Si", "Si", "Hf", "Hf", "Hf", "Hf", "Hf", "C", "C", "C", "Si", "C", "Si", "C", "Si", "Si", "Si", "Si", "Si", "C", "C", "Si", "Si", "Si", "C", "C", "C", "C", "Si", "C", "Si", "C", "C", "Si", "Si", "C", "Si", "C", "Si", "C", "Si", "C", "Si", "Si", "C", "C", "Si", "Si", "C", "Si", "C", "Si", "C", "Si", "C", "Si", "C", "Si", "C", "Si", "C", "Si", "C", "Si", "C", "Si", "C", "Si", "C", "Si", "C", "Si", "C", "Si", "C", "Si", "C", "Si", "C", "Si", "C", "Si", "C", "Si", "C", "Si", "C", "Si", "C", "Si", "C", "Si", "C", "Si", "C", "Si", "C", "Si", "C", "Si", "C", "Si", "C", "Si", "C", "Si", "C", "Si", "C", "Si", "C", "Si", "C", "Si", "C", "Si", "C", "Si", "C", "Si", "C", "Si", "C", "Si", "C", "Si", "C", "Si", "C", "C", "Si", "Si", "C", "Si", "C", "Si", "C", "Si", "C", "Si", "Si", "C", "C", "Si", "C", "Si", "C", "C", "C", "C", "Si", "Si", "Si", "C", "C", "Si", "Si", "Si", "Si", "Si", "C", "Si", "C", "Si", "C", "C", "C", "Hf", "Hf", "Hf", "Hf", "Hf", "Si", "Si", "Si", "Si", "Si", "Si", "Si", "Si", "Si", "Si", "Hf", "Hf", "Hf", "Hf", "Hf", "Si", "Si", "Si", "Si", "Si", "Si", "Si", "Si", "Si", "Si", "Hf", "Hf", "Hf", "Hf", "Hf", "Si", "Si", "Si", "Si", "Si", "Si", "Si", "Si", "Si", "Si", "Hf", "Hf", "Hf", "Hf", "Hf", "Si", "Si", "Si", "Si", "Si", "Si", "Si", "Si", "Si", "Si"], "cartesian_positions_angstrom": [[-1.803, 5.848, -16.682], [-1.163, 2.316, -16.676], [-2.424, 9.307, -16.66], [-6.695, 11.866, -16.634], [-6.092, 8.399, -16.599], [0.404, 4.519, -15.951], [-3.34, 3.672, -15.922], [-8.254, 9.688, -15.804], [-3.967, 7.102, -15.733], [-4.553, 10.57, -15.698], [-1.458, 4.123, -14.563], [-2.091, 7.684, -14.374], [2.191, 4.898, -14.268], [-6.439, 10.239, -14.209], [-5.739, 6.464, -14.161], [0.04, 6.34, -13.737], [0.492, 2.776, -13.696], [-7.824, 8.038, -13.479], [-3.371, 5.376, -13.458], [-4.394, 8.718, -13.405], [-3.116, 3.367, -11.694], [-3.214, 7.584, -11.594], [0.098, 3.287, -11.566], [-1.599, 6.621, -11.557], [-6.198, 7.675, -11.556], [-1.5, 2.32, -11.556], [-6.046, 11.945, -11.512], [-4.739, 6.543, -11.444], [-4.577, 10.83, -11.415], [-7.584, 10.939, -11.416], [-3.088, 4.363, -10.098], [0.031, 4.39, -10.084], [1.567, 5.481, -10.069], [-1.539, 5.46, -10.056], [-9.209, 8.722, -10.047], [-3.116, 8.632, -10.017], [-6.172, 8.695, -9.994], [-4.673, 5.384, -9.982], [-7.676, 9.797, -9.963], [-4.613, 9.739, -9.924], [-3.076, 3.276, -8.521], [-1.524, 2.204, -8.502], [0.012, 3.303, -8.503], [-1.534, 6.523, -8.487], [-6.153, 11.995, -8.47], [-3.091, 7.578, -8.464], [-4.638, 6.5, -8.448], [1.544, 2.204, -8.448], [-6.163, 7.606, -8.452], [-4.624, 10.886, -8.431], [1.545, 5.463, -6.951], [-3.076, 4.35, -6.952], [-1.537, 5.443, -6.941], [0.007, 4.369, -6.946], [-7.694, 9.808, -6.921], [-3.086, 8.689, -6.928], [0.001, 0.016, -6.931], [-4.626, 5.421, -6.918], [-4.621, 9.787, -6.909], [-6.161, 8.707, -6.92], [-4.62, 10.886, -5.381], [-6.159, 7.616, -5.384], [-1.539, 6.528, -5.394], [-3.078, 3.267, -5.4], [-4.622, 6.523, -5.385], [-3.083, 7.61, -5.386], [-7.696, 10.893, -5.384], [-6.156, 11.98, -5.39], [-1.536, 2.183, -5.396], [0.003, 3.276, -5.398], [-6.157, 8.708, -3.848], [-4.618, 9.796, -3.848], [-3.079, 4.354, -3.848], [-1.539, 5.442, -3.848], [-3.079, 8.708, -3.848], [-4.618, 5.442, -3.848], [-9.236, 8.708, -3.848], [-7.696, 9.796, -3.848], [0.0, 4.354, -3.848], [1.539, 5.442, -3.848], [-4.618, 10.884, -2.309], [-6.157, 7.619, -2.309], [-1.539, 6.531, -2.309], [-3.079, 3.265, -2.309], [-4.618, 6.531, -2.309], [-3.079, 7.619, -2.309], [-7.696, 10.884, -2.309], [-6.157, 11.973, -2.309], [-1.539, 2.177, -2.309], [0.0, 3.265, -2.309], [-6.157, 8.708, -0.77], [-4.618, 9.796, -0.77], [-3.079, 4.354, -0.77], [-1.539, 5.442, -0.77], [-3.079, 8.708, -0.77], [-4.618, 5.442, -0.77], [-9.236, 8.708, -0.77], [-7.696, 9.796, -0.77], [0.0, 4.354, -0.77], [1.539, 5.442, -0.77], [-4.618, 10.884, 0.77], [-6.157, 7.619, 0.77], [-1.539, 6.531, 0.77], [-3.079, 3.265, 0.77], [-4.618, 6.531, 0.77], [-3.079, 7.619, 0.77], [-7.696, 10.884, 0.77], [-6.157, 11.973, 0.77], [-1.539, 2.177, 0.77], [0.0, 3.265, 0.77], [-6.157, 8.708, 2.309], [-4.618, 9.796, 2.309], [-3.079, 4.354, 2.309], [-1.539, 5.442, 2.309], [-3.079, 8.708, 2.309], [-4.618, 5.442, 2.309], [-9.236, 8.708, 2.309], [-7.696, 9.796, 2.309], [0.0, 4.354, 2.309], [1.539, 5.442, 2.309], [-4.618, 10.884, 3.848], [-6.157, 7.619, 3.848], [-1.539, 6.531, 3.848], [-3.079, 3.265, 3.848], [-4.618, 6.531, 3.848], [-3.079, 7.619, 3.848], [-7.696, 10.884, 3.848], [-6.157, 11.973, 3.848], [-1.539, 2.177, 3.848], [0.0, 3.265, 3.848], [-6.158, 8.707, 5.382], [-4.619, 9.792, 5.383], [-3.078, 4.35, 5.395], [-1.539, 5.442, 5.399], [-3.082, 8.699, 5.386], [-4.622, 5.432, 5.385], [-9.235, 8.715, 5.384], [-7.695, 9.802, 5.389], [0.003, 4.358, 5.397], [1.542, 5.452, 5.397], [-4.622, 10.881, 6.92], [-6.16, 7.608, 6.909], [-3.086, 7.596, 6.918], [1.541, 2.189, 6.932], [-4.625, 6.509, 6.93], [-6.155, 11.982, 6.92], [-1.533, 2.188, 6.947], [-3.076, 3.263, 6.941], [-1.537, 6.523, 6.953], [0.006, 3.282, 6.95], [-6.163, 8.706, 8.432], [-4.623, 9.779, 8.451], [-3.098, 8.674, 8.449], [0.005, 0.023, 8.449], [-4.63, 5.398, 8.466], [-7.693, 9.814, 8.471], [-3.073, 4.343, 8.487], [1.55, 5.475, 8.502], [0.014, 4.376, 8.502], [-1.537, 5.45, 8.522], [-6.152, 7.558, 9.923], [-6.136, 11.968, 9.962], [-3.133, 7.558, 9.982], [-4.632, 10.866, 9.994], [-4.655, 6.451, 10.02], [-7.671, 10.894, 10.048], [-3.078, 3.28, 10.055], [0.027, 3.299, 10.068], [-1.509, 2.207, 10.084], [-1.548, 6.537, 10.098], [-9.122, 8.754, 11.417], [-6.117, 8.649, 11.415], [-3.197, 8.718, 11.442], [-7.586, 9.764, 11.514], [0.041, 4.489, 11.554], [-4.656, 9.846, 11.555], [-3.133, 4.44, 11.558], [1.639, 5.452, 11.563], [-4.751, 5.402, 11.597], [-1.571, 5.54, 11.69], [-5.931, 6.549, 13.409], [-1.82, 7.571, 13.462], [-6.284, 10.223, 13.48], [2.041, 4.967, 13.696], [-1.495, 4.184, 13.742], [-4.196, 8.644, 14.155], [-7.975, 8.069, 14.205], [0.656, 2.742, 14.245], [-3.623, 5.529, 14.38], [0.092, 6.316, 14.564], [-6.084, 8.403, 15.699], [-2.419, 9.298, 15.734], [-6.705, 11.884, 15.802], [-1.789, 5.868, 15.924], [-1.121, 2.361, 15.947], [-4.545, 10.59, 16.602], [-8.221, 9.707, 16.631], [-3.952, 7.148, 16.663], [0.388, 4.511, 16.676], [-3.332, 3.689, 16.683], [2.234, 4.95, 18.722], [-6.392, 10.165, 18.706], [-5.8, 6.686, 18.712], [-2.092, 7.575, 18.738], [-1.466, 4.09, 18.738], [0.074, 6.269, 18.777], [0.689, 2.754, 18.761], [-7.938, 7.981, 18.739], [-4.238, 8.886, 18.757], [-3.626, 5.415, 18.781], [-1.157, 2.335, 20.846], [-6.702, 11.909, 20.837], [-6.09, 8.432, 20.836], [-2.393, 9.312, 20.85], [-1.773, 5.827, 20.853], [0.382, 4.511, 21.631], [-8.241, 9.732, 21.63], [-4.55, 10.613, 21.63], [-3.932, 7.137, 21.63], [-3.312, 3.649, 21.632], [2.229, 4.945, 23.137], [-6.395, 10.176, 23.134], [-5.778, 6.704, 23.133], [-2.08, 7.573, 23.134], [-1.462, 4.081, 23.137], [0.69, 2.768, 23.928], [-7.934, 7.997, 23.931], [-4.238, 8.879, 23.919], [-3.618, 5.396, 23.916], [0.078, 6.257, 23.922], [-6.706, 11.894, 26.026], [-6.084, 8.446, 26.012], [-2.394, 9.33, 25.986], [-1.773, 5.831, 25.989], [-1.158, 2.316, 26.003], [0.392, 4.516, 26.042], [-8.232, 9.733, 26.06], [-4.561, 10.608, 26.055], [-3.934, 7.143, 26.03], [-3.307, 3.658, 26.027]]}, "structure_relaxed_in_r2scan": {"lattice_angstrom": [[3.079, 4.354, 0.0], [-9.236, 8.707, 0.0], [-0.317, 1.662, 44.899]], "species": ["Hf", "Hf", "Hf", "Hf", "Hf", "Si", "Si", "Si", "Si", "Si", "Si", "Si", "Si", "Si", "Si", "Hf", "Hf", "Hf", "Hf", "Hf", "C", "C", "C", "Si", "C", "Si", "C", "Si", "Si", "Si", "Si", "Si", "C", "C", "Si", "Si", "Si", "C", "C", "C", "C", "Si", "C", "Si", "C", "C", "Si", "Si", "C", "Si", "C", "Si", "C", "Si", "C", "Si", "Si", "C", "C", "Si", "Si", "C", "Si", "C", "Si", "C", "Si", "C", "Si", "C", "Si", "C", "Si", "C", "Si", "C", "Si", "C", "Si", "C", "Si", "C", "Si", "C", "Si", "C", "Si", "C", "Si", "C", "Si", "C", "Si", "C", "Si", "C", "Si", "C", "Si", "C", "Si", "C", "Si", "C", "Si", "C", "Si", "C", "Si", "C", "Si", "C", "Si", "C", "Si", "C", "Si", "C", "Si", "C", "Si", "C", "Si", "C", "Si", "C", "Si", "C", "Si", "C", "Si", "C", "Si", "C", "Si", "C", "Si", "C", "Si", "C", "Si", "C", "C", "Si", "Si", "C", "Si", "C", "Si", "C", "Si", "C", "Si", "Si", "C", "C", "Si", "C", "Si", "C", "C", "C", "C", "Si", "Si", "Si", "C", "C", "Si", "Si", "Si", "Si", "Si", "C", "Si", "C", "Si", "C", "C", "C", "Hf", "Hf", "Hf", "Hf", "Hf", "Si", "Si", "Si", "Si", "Si", "Si", "Si", "Si", "Si", "Si", "Hf", "Hf", "Hf", "Hf", "Hf", "Si", "Si", "Si", "Si", "Si", "Si", "Si", "Si", "Si", "Si", "Hf", "Hf", "Hf", "Hf", "Hf", "Si", "Si", "Si", "Si", "Si", "Si", "Si", "Si", "Si", "Si", "Hf", "Hf", "Hf", "Hf", "Hf", "Si", "Si", "Si", "Si", "Si", "Si", "Si", "Si", "Si", "Si"], "cartesian_positions_angstrom": [[-1.783, 6.007, -16.691], [-1.138, 2.464, -16.694], [-2.401, 9.443, -16.778], [-6.66, 11.977, -16.691], [-6.08, 8.511, -16.679], [0.455, 4.66, -15.957], [-3.3, 3.855, -15.914], [-8.242, 9.798, -15.834], [-4.014, 7.193, -15.66], [-4.538, 10.631, -15.715], [-1.376, 4.28, -14.542], [-2.096, 7.984, -14.436], [2.212, 5.107, -14.25], [-6.45, 10.217, -14.29], [-5.812, 6.264, -14.014], [0.031, 6.579, -13.744], [0.633, 2.923, -13.694], [-7.912, 8.041, -13.507], [-3.217, 5.637, -13.454], [-4.56, 8.633, -13.365], [-3.087, 3.353, -11.693], [-3.228, 7.561, -11.603], [0.117, 3.265, -11.543], [-1.586, 6.632, -11.533], [-6.199, 7.672, -11.557], [-1.465, 2.313, -11.543], [-6.066, 11.913, -11.508], [-4.756, 6.516, -11.43], [-4.573, 10.815, -11.436], [-7.596, 10.899, -11.396], [-3.077, 4.358, -10.088], [0.033, 4.382, -10.069], [1.569, 5.469, -10.072], [-1.533, 5.456, -10.044], [-9.212, 8.699, -10.042], [-3.121, 8.617, -10.016], [-6.167, 8.686, -9.991], [-4.676, 5.361, -9.978], [-7.68, 9.766, -9.952], [-4.611, 9.729, -9.933], [-3.074, 3.269, -8.517], [-1.522, 2.196, -8.5], [0.01, 3.294, -8.495], [-1.531, 6.517, -8.478], [-6.158, 11.978, -8.468], [-3.093, 7.563, -8.464], [-4.641, 6.486, -8.444], [1.54, 2.191, -8.447], [-6.161, 7.595, -8.452], [-4.625, 10.875, -8.437], [1.545, 5.454, -6.951], [-3.074, 4.344, -6.947], [-1.535, 5.437, -6.935], [0.006, 4.36, -6.941], [-7.696, 9.798, -6.92], [-3.088, 8.681, -6.927], [0.001, 0.005, -6.931], [-4.626, 5.412, -6.916], [-4.621, 9.782, -6.912], [-6.161, 8.7, -6.92], [-4.619, 10.882, -5.382], [-6.159, 7.613, -5.384], [-1.539, 6.525, -5.392], [-3.077, 3.263, -5.397], [-4.622, 6.52, -5.385], [-3.083, 7.607, -5.385], [-7.696, 10.886, -5.384], [-6.157, 11.974, -5.389], [-1.536, 2.179, -5.397], [0.004, 3.27, -5.394], [-6.157, 8.708, -3.848], [-4.618, 9.796, -3.848], [-3.079, 4.354, -3.848], [-1.539, 5.442, -3.848], [-3.079, 8.708, -3.848], [-4.618, 5.442, -3.848], [-9.236, 8.708, -3.848], [-7.696, 9.796, -3.848], [0.0, 4.354, -3.848], [1.539, 5.442, -3.848], [-4.618, 10.884, -2.309], [-6.157, 7.619, -2.309], [-1.539, 6.531, -2.309], [-3.079, 3.265, -2.309], [-4.618, 6.531, -2.309], [-3.079, 7.619, -2.309], [-7.696, 10.884, -2.309], [-6.157, 11.973, -2.309], [-1.539, 2.177, -2.309], [0.0, 3.265, -2.309], [-6.157, 8.708, -0.77], [-4.618, 9.796, -0.77], [-3.079, 4.354, -0.77], [-1.539, 5.442, -0.77], [-3.079, 8.708, -0.77], [-4.618, 5.442, -0.77], [-9.236, 8.708, -0.77], [-7.696, 9.796, -0.77], [0.0, 4.354, -0.77], [1.539, 5.442, -0.77], [-4.618, 10.884, 0.77], [-6.157, 7.619, 0.77], [-1.539, 6.531, 0.77], [-3.079, 3.265, 0.77], [-4.618, 6.531, 0.77], [-3.079, 7.619, 0.77], [-7.696, 10.884, 0.77], [-6.157, 11.973, 0.77], [-1.539, 2.177, 0.77], [0.0, 3.265, 0.77], [-6.157, 8.708, 2.309], [-4.618, 9.796, 2.309], [-3.079, 4.354, 2.309], [-1.539, 5.442, 2.309], [-3.079, 8.708, 2.309], [-4.618, 5.442, 2.309], [-9.236, 8.708, 2.309], [-7.696, 9.796, 2.309], [0.0, 4.354, 2.309], [1.539, 5.442, 2.309], [-4.618, 10.884, 3.848], [-6.157, 7.619, 3.848], [-1.539, 6.531, 3.848], [-3.079, 3.265, 3.848], [-4.618, 6.531, 3.848], [-3.079, 7.619, 3.848], [-7.696, 10.884, 3.848], [-6.157, 11.973, 3.848], [-1.539, 2.177, 3.848], [0.0, 3.265, 3.848], [-6.158, 8.704, 5.38], [-4.619, 9.789, 5.383], [-3.078, 4.348, 5.391], [-1.538, 5.439, 5.396], [-3.082, 8.696, 5.384], [-4.622, 5.429, 5.384], [-9.235, 8.71, 5.383], [-7.696, 9.797, 5.388], [0.003, 4.356, 5.396], [1.543, 5.446, 5.394], [-4.622, 10.876, 6.918], [-6.161, 7.603, 6.908], [-3.086, 7.587, 6.913], [1.54, 2.181, 6.929], [-4.627, 6.503, 6.925], [-6.157, 11.973, 6.917], [-1.533, 2.182, 6.939], [-3.074, 3.258, 6.932], [-1.535, 6.518, 6.946], [0.006, 3.276, 6.948], [-6.164, 8.696, 8.432], [-4.621, 9.769, 8.447], [-3.101, 8.661, 8.441], [0.001, 0.013, 8.443], [-4.632, 5.384, 8.46], [-7.697, 9.8, 8.464], [-3.071, 4.338, 8.474], [1.55, 5.47, 8.493], [0.017, 4.372, 8.497], [-1.535, 5.443, 8.514], [-6.15, 7.547, 9.924], [-6.14, 11.941, 9.946], [-3.136, 7.539, 9.975], [-4.628, 10.859, 9.986], [-4.658, 6.439, 10.009], [-7.673, 10.875, 10.036], [-3.074, 3.277, 10.041], [0.031, 3.293, 10.068], [-1.505, 2.206, 10.065], [-1.54, 6.532, 10.084], [-9.132, 8.723, 11.386], [-6.113, 8.631, 11.424], [-3.218, 8.697, 11.43], [-7.601, 9.731, 11.498], [0.073, 4.493, 11.538], [-4.662, 9.844, 11.549], [-3.13, 4.45, 11.53], [1.658, 5.445, 11.539], [-4.765, 5.385, 11.599], [-1.554, 5.53, 11.692], [-6.034, 6.477, 13.383], [-1.7, 7.734, 13.432], [-6.355, 10.202, 13.489], [2.158, 5.051, 13.685], [-1.499, 4.33, 13.726], [-4.249, 8.517, 14.068], [-7.983, 8.024, 14.263], [0.677, 2.87, 14.258], [-3.625, 5.697, 14.423], [0.152, 6.399, 14.526], [-6.087, 8.419, 15.706], [-2.463, 9.308, 15.664], [-6.697, 11.927, 15.82], [-1.77, 5.97, 15.895], [-1.094, 2.426, 15.942], [-4.542, 10.628, 16.649], [-8.206, 9.751, 16.671], [-3.962, 7.198, 16.739], [0.393, 4.582, 16.674], [-3.324, 3.761, 16.674], [2.232, 4.99, 18.741], [-6.398, 10.202, 18.738], [-5.796, 6.718, 18.754], [-2.081, 7.63, 18.764], [-1.453, 4.141, 18.756], [0.078, 6.328, 18.794], [0.697, 2.808, 18.789], [-7.934, 8.016, 18.785], [-4.224, 8.94, 18.814], [-3.622, 5.45, 18.818], [-1.154, 2.385, 20.875], [-6.7, 11.955, 20.879], [-6.091, 8.47, 20.89], [-2.38, 9.352, 20.905], [-1.76, 5.871, 20.889], [0.386, 4.556, 21.685], [-8.243, 9.776, 21.682], [-4.547, 10.65, 21.682], [-3.922, 7.171, 21.682], [-3.302, 3.69, 21.688], [2.227, 4.984, 23.19], [-6.397, 10.211, 23.18], [-5.772, 6.735, 23.186], [-2.07, 7.604, 23.184], [-1.46, 4.118, 23.191], [0.687, 2.805, 23.994], [-7.937, 8.031, 23.978], [-4.232, 8.911, 23.958], [-3.608, 5.431, 23.983], [0.077, 6.296, 24.0], [-6.704, 11.921, 26.086], [-6.074, 8.493, 26.053], [-2.393, 9.354, 26.052], [-1.768, 5.882, 26.086], [-1.15, 2.358, 26.088], [0.383, 4.542, 26.134], [-8.252, 9.75, 26.134], [-4.566, 10.626, 26.115], [-3.925, 7.189, 26.105], [-3.302, 3.695, 26.121]]}}, {"contact_face": "(001)", "contact_strains_percent": [5.6, -4.8], "area_angstrom2": 53.6, "formula": "C65Hf16Si96", "electron_barrier_eV": 0.52, "hole_barrier_eV": 1.7, "interface_energy_J_per_m2": 2.38, "rough_electron_barriers_at_the_semiconductors_upper_and_lower_faces_from_the_field_in_its_middle_eV": [0.31, 0.74], "k_mesh": [4, 4, 1], "largest_force_eV_per_angstrom": 0.114, "relaxation_settled": true, "thickest_mixed_layer_angstrom": 0.0, "contact_atoms": 48, "contact_atoms_over_3.6_angstrom_from_the_semiconductors": 33, "structure_from_the_learned_potential": {"lattice_angstrom": [[6.157, 4.354, 0.0], [-6.157, 4.354, 0.0], [3.684, -0.327, 39.791]], "species": ["Si", "Si", "Hf", "Si", "Si", "Hf", "Hf", "Si", "Hf", "Si", "Si", "C", "Si", "C", "Si", "C", "C", "Si", "Si", "C", "Si", "Si", "Si", "Si", "C", "C", "C", "Si", "C", "Si", "C", "C", "Si", "Si", "C", "Si", "C", "C", "C", "Si", "C", "Si", "Si", "C", "Si", "Si", "C", "Si", "C", "Si", "C", "Si", "C", "Si", "C", "Si", "C", "Si", "C", "Si", "C", "Si", "C", "Si", "C", "Si", "C", "Si", "C", "Si", "C", "Si", "C", "Si", "C", "Si", "C", "Si", "C", "Si", "C", "Si", "C", "Si", "C", "Si", "C", "Si", "C", "Si", "C", "Si", "C", "Si", "C", "Si", "C", "Si", "C", "Si", "C", "Si", "C", "Si", "C", "Si", "C", "Si", "C", "Si", "Si", "Si", "Si", "C", "C", "C", "C", "Si", "C", "Si", "C", "Si", "Si", "C", "C", "C", "C", "Si", "Si", "C", "Si", "Si", "C", "Si", "Si", "Si", "Si", "C", "C", "C", "C", "Si", "Si", "Si", "Hf", "Hf", "Si", "Si", "Si", "Si", "Hf", "Hf", "Si", "Hf", "Hf", "Si", "Si", "Si", "Si", "Si", "Si", "Hf", "Hf", "Si", "Si", "Hf", "Hf", "Si", "Si", "Si", "Si", "Si", "Si", "Hf", "Hf", "Si", "Si"], "cartesian_positions_angstrom": [[1.164, 4.575, -15.759], [0.913, 1.262, -15.483], [0.86, 7.252, -15.451], [-2.309, 3.443, -15.384], [-2.009, 6.737, -15.363], [4.138, 5.106, -15.249], [-0.056, 2.979, -13.767], [-0.847, 5.609, -13.635], [-3.428, 4.924, -13.558], [1.496, 5.449, -13.521], [2.744, 3.488, -13.397], [-1.345, 1.198, -13.167], [-6.093, 4.355, -13.071], [-3.081, 3.371, -11.653], [-1.609, 2.187, -11.592], [3.087, 3.192, -11.551], [-0.027, 3.206, -11.523], [-1.486, 6.551, -11.507], [1.586, 6.647, -11.492], [0.012, 7.663, -11.482], [1.496, 2.157, -11.453], [0.01, 4.333, -10.06], [-3.071, 4.349, -10.057], [3.076, 4.356, -10.043], [1.545, 5.444, -10.037], [4.59, 5.447, -10.023], [-1.519, 5.427, -10.014], [-0.022, 0.023, -9.964], [-4.622, 5.413, -9.952], [-1.544, 2.185, -8.48], [3.081, 3.267, -8.489], [-3.078, 3.271, -8.487], [1.542, 6.532, -8.477], [-1.538, 6.525, -8.47], [0.003, 3.271, -8.476], [1.54, 2.184, -8.448], [-0.006, 7.616, -8.453], [-1.539, 1.092, -6.935], [1.541, 5.442, -6.936], [3.082, 4.355, -6.94], [-1.542, 5.44, -6.931], [-3.08, 4.352, -6.936], [-0.0, 4.354, -6.936], [1.54, 1.089, -6.918], [-0.001, 0.002, -6.92], [1.54, 6.53, -5.391], [0.0, 3.268, -5.39], [-1.54, 6.529, -5.39], [-3.079, 3.265, -5.392], [-1.539, 2.178, -5.391], [3.08, 3.268, -5.394], [1.54, 2.18, -5.385], [-0.001, 7.618, -5.385], [-3.079, 4.354, -3.848], [1.539, 5.442, -3.848], [0.0, 0.0, -3.848], [-1.539, 5.442, -3.848], [0.0, 4.354, -3.848], [-1.539, 1.088, -3.848], [3.079, 4.354, -3.848], [1.539, 1.088, -3.848], [-1.539, 6.531, -2.309], [-3.079, 3.265, -2.309], [1.539, 2.177, -2.309], [0.0, 7.619, -2.309], [1.539, 6.531, -2.309], [0.0, 3.265, -2.309], [-1.539, 2.177, -2.309], [3.079, 3.265, -2.309], [-6.157, 4.354, -0.77], [-1.539, 5.442, -0.77], [3.079, 4.354, -0.77], [1.539, 1.088, -0.77], [-3.079, 4.354, -0.77], [1.539, 5.442, -0.77], [0.0, 4.354, -0.77], [-1.539, 1.088, -0.77], [1.539, 2.177, 0.77], [0.0, 7.619, 0.77], [-1.539, 2.177, 0.77], [3.079, 3.265, 0.77], [-1.539, 6.531, 0.77], [-3.079, 3.265, 0.77], [1.539, 6.531, 0.77], [0.0, 3.265, 0.77], [3.079, 4.354, 2.309], [1.539, 1.088, 2.309], [0.0, 4.354, 2.309], [-1.539, 1.088, 2.309], [-6.157, 4.354, 2.309], [-1.539, 5.442, 2.309], [-3.079, 4.354, 2.309], [1.539, 5.442, 2.309], [-1.539, 2.177, 3.848], [3.079, 3.265, 3.848], [1.539, 6.531, 3.848], [0.0, 3.265, 3.848], [1.539, 2.177, 3.848], [0.0, 7.619, 3.848], [-1.539, 6.531, 3.848], [-3.079, 3.265, 3.848], [0.0, 4.354, 5.385], [-1.54, 1.086, 5.389], [-3.078, 4.354, 5.386], [1.539, 5.443, 5.393], [3.078, 4.352, 5.388], [-4.618, 5.44, 5.391], [-0.0, -0.002, 5.389], [-1.539, 5.444, 5.395], [-1.54, 2.175, 6.925], [1.539, 2.176, 6.928], [1.541, 6.529, 6.933], [-1.539, 6.529, 6.938], [0.0, 3.262, 6.922], [-3.076, 3.264, 6.927], [3.077, 3.262, 6.933], [-0.0, 7.616, 6.938], [0.003, 4.348, 8.456], [-1.546, 1.084, 8.469], [-3.074, 4.356, 8.458], [1.541, 1.076, 8.471], [-0.006, 0.002, 8.469], [3.078, 4.351, 8.468], [1.538, 5.443, 8.486], [-1.532, 5.443, 8.493], [0.005, 3.22, 9.968], [-3.091, 3.272, 9.997], [1.55, 2.152, 10.006], [-1.567, 2.164, 10.017], [3.084, 3.238, 10.011], [1.534, 6.548, 10.024], [-1.518, 6.532, 10.044], [0.0, 7.634, 10.041], [0.067, 4.276, 11.5], [-0.075, 0.08, 11.518], [3.018, 4.354, 11.527], [-3.006, 4.333, 11.535], [1.526, 5.456, 11.539], [-1.465, 5.391, 11.556], [4.537, 5.473, 11.573], [1.556, 1.137, 11.61], [1.53, 2.769, 12.948], [1.546, 6.255, 13.283], [-1.272, 5.86, 13.376], [-1.519, 2.561, 13.449], [-4.57, 4.55, 13.732], [5.064, 4.131, 13.733], [3.165, 5.373, 15.12], [0.502, 2.102, 15.17], [-2.446, 4.323, 15.198], [3.394, 2.668, 15.306], [0.348, 4.814, 15.342], [0.144, 7.479, 15.517], [-4.572, 4.746, 17.106], [-1.545, 2.557, 17.069], [-1.584, 5.393, 17.11], [1.456, 3.171, 17.098], [1.811, 6.376, 17.101], [4.84, 4.237, 17.12], [-2.632, 4.19, 18.898], [0.397, 2.0, 18.89], [0.369, 4.826, 18.908], [3.439, 2.655, 18.912], [0.137, 7.526, 18.906], [3.222, 5.348, 18.912], [-4.616, 4.738, 20.7], [-1.537, 2.556, 20.724], [-1.598, 5.359, 20.722], [1.442, 3.156, 20.716], [1.775, 6.399, 20.693], [4.846, 4.213, 20.728], [-2.675, 4.19, 22.54], [0.418, 1.988, 22.578], [0.384, 4.816, 22.52], [3.389, 2.63, 22.52], [0.198, 7.531, 22.523], [3.184, 5.362, 22.534]]}, "structure_relaxed_in_r2scan": {"lattice_angstrom": [[6.157, 4.354, 0.0], [-6.157, 4.354, 0.0], [3.776, -0.304, 39.857]], "species": ["Si", "Si", "Hf", "Si", "Si", "Hf", "Hf", "Si", "Hf", "Si", "Si", "C", "Si", "C", "Si", "C", "C", "Si", "Si", "C", "Si", "Si", "Si", "Si", "C", "C", "C", "Si", "C", "Si", "C", "C", "Si", "Si", "C", "Si", "C", "C", "C", "Si", "C", "Si", "Si", "C", "Si", "Si", "C", "Si", "C", "Si", "C", "Si", "C", "Si", "C", "Si", "C", "Si", "C", "Si", "C", "Si", "C", "Si", "C", "Si", "C", "Si", "C", "Si", "C", "Si", "C", "Si", "C", "Si", "C", "Si", "C", "Si", "C", "Si", "C", "Si", "C", "Si", "C", "Si", "C", "Si", "C", "Si", "C", "Si", "C", "Si", "C", "Si", "C", "Si", "C", "Si", "C", "Si", "C", "Si", "C", "Si", "C", "Si", "Si", "Si", "Si", "C", "C", "C", "C", "Si", "C", "Si", "C", "Si", "Si", "C", "C", "C", "C", "Si", "Si", "C", "Si", "Si", "C", "Si", "Si", "Si", "Si", "C", "C", "C", "C", "Si", "Si", "Si", "Hf", "Hf", "Si", "Si", "Si", "Si", "Hf", "Hf", "Si", "Hf", "Hf", "Si", "Si", "Si", "Si", "Si", "Si", "Hf", "Hf", "Si", "Si", "Hf", "Hf", "Si", "Si", "Si", "Si", "Si", "Si", "Hf", "Hf", "Si", "Si"], "cartesian_positions_angstrom": [[1.079, 4.617, -15.787], [0.794, 1.279, -15.484], [0.791, 7.263, -15.468], [-2.356, 3.472, -15.44], [-2.089, 6.768, -15.363], [4.09, 5.133, -15.203], [-0.114, 3.047, -13.768], [-0.857, 5.649, -13.638], [-3.441, 4.948, -13.594], [1.505, 5.48, -13.533], [2.71, 3.483, -13.405], [-1.345, 1.227, -13.159], [-6.082, 4.395, -13.048], [-3.064, 3.382, -11.629], [-1.597, 2.198, -11.563], [3.066, 3.183, -11.559], [-0.011, 3.195, -11.513], [-1.491, 6.568, -11.501], [1.593, 6.662, -11.5], [0.011, 7.677, -11.489], [1.482, 2.123, -11.463], [0.012, 4.34, -10.061], [-3.065, 4.356, -10.037], [3.067, 4.358, -10.039], [1.543, 5.453, -10.037], [4.589, 5.443, -10.014], [-1.518, 5.438, -10.011], [-0.016, 0.025, -9.959], [-4.619, 5.411, -9.946], [-1.544, 2.187, -8.474], [3.073, 3.266, -8.486], [-3.077, 3.272, -8.473], [1.542, 6.533, -8.473], [-1.538, 6.533, -8.47], [0.002, 3.274, -8.48], [1.534, 2.183, -8.451], [-0.004, 7.618, -8.452], [-1.538, 1.091, -6.931], [1.539, 5.44, -6.932], [3.081, 4.356, -6.938], [-1.543, 5.445, -6.931], [-3.081, 4.356, -6.93], [-0.004, 4.354, -6.939], [1.539, 1.094, -6.913], [0.002, 0.002, -6.921], [1.54, 6.529, -5.392], [-0.002, 3.268, -5.39], [-1.539, 6.532, -5.39], [-3.081, 3.266, -5.388], [-1.542, 2.179, -5.39], [3.079, 3.268, -5.392], [1.539, 2.181, -5.383], [0.001, 7.62, -5.385], [-3.079, 4.354, -3.848], [1.539, 5.442, -3.848], [0.0, 0.0, -3.848], [-1.539, 5.442, -3.848], [0.0, 4.354, -3.848], [-1.539, 1.088, -3.848], [3.079, 4.354, -3.848], [1.539, 1.088, -3.848], [-1.539, 6.531, -2.309], [-3.079, 3.265, -2.309], [1.539, 2.177, -2.309], [0.0, 7.619, -2.309], [1.539, 6.531, -2.309], [0.0, 3.265, -2.309], [-1.539, 2.177, -2.309], [3.079, 3.265, -2.309], [-6.157, 4.354, -0.77], [-1.539, 5.442, -0.77], [3.079, 4.354, -0.77], [1.539, 1.088, -0.77], [-3.079, 4.354, -0.77], [1.539, 5.442, -0.77], [0.0, 4.354, -0.77], [-1.539, 1.088, -0.77], [1.539, 2.177, 0.77], [0.0, 7.619, 0.77], [-1.539, 2.177, 0.77], [3.079, 3.265, 0.77], [-1.539, 6.531, 0.77], [-3.079, 3.265, 0.77], [1.539, 6.531, 0.77], [0.0, 3.265, 0.77], [3.079, 4.354, 2.309], [1.539, 1.088, 2.309], [0.0, 4.354, 2.309], [-1.539, 1.088, 2.309], [-6.157, 4.354, 2.309], [-1.539, 5.442, 2.309], [-3.079, 4.354, 2.309], [1.539, 5.442, 2.309], [-1.539, 2.177, 3.848], [3.079, 3.265, 3.848], [1.539, 6.531, 3.848], [0.0, 3.265, 3.848], [1.539, 2.177, 3.848], [0.0, 7.619, 3.848], [-1.539, 6.531, 3.848], [-3.079, 3.265, 3.848], [0.003, 4.355, 5.386], [-1.538, 1.088, 5.389], [-3.077, 4.352, 5.385], [1.542, 5.445, 5.394], [3.08, 4.355, 5.386], [-4.619, 5.435, 5.384], [-0.003, -0.004, 5.39], [-1.538, 5.44, 5.389], [-1.536, 2.174, 6.927], [1.541, 2.174, 6.919], [1.54, 6.525, 6.94], [-1.54, 6.525, 6.931], [0.002, 3.261, 6.919], [-3.074, 3.26, 6.923], [3.078, 3.264, 6.926], [-0.001, 7.611, 6.934], [-0.002, 4.343, 8.46], [-1.54, 1.086, 8.471], [-3.071, 4.347, 8.46], [1.55, 1.074, 8.455], [0.0, 0.005, 8.463], [3.081, 4.356, 8.461], [1.532, 5.439, 8.491], [-1.534, 5.443, 8.482], [0.007, 3.217, 9.97], [-3.09, 3.255, 9.99], [1.551, 2.154, 9.984], [-1.566, 2.162, 10.027], [3.088, 3.239, 9.992], [1.533, 6.544, 10.033], [-1.509, 6.538, 10.031], [0.009, 7.643, 10.026], [0.068, 4.272, 11.525], [-0.062, 0.07, 11.52], [2.99, 4.347, 11.511], [-3.019, 4.342, 11.507], [1.517, 5.462, 11.556], [-1.474, 5.387, 11.514], [4.523, 5.453, 11.595], [1.56, 1.127, 11.574], [1.573, 2.717, 12.855], [1.617, 6.248, 13.317], [-1.548, 5.529, 13.412], [-1.539, 2.611, 13.504], [-4.54, 4.573, 13.72], [5.058, 4.209, 13.718], [3.183, 5.384, 15.115], [0.546, 2.182, 15.169], [-2.538, 4.231, 15.335], [3.46, 2.672, 15.269], [0.317, 4.868, 15.351], [0.159, 7.513, 15.481], [-4.594, 4.812, 17.128], [-1.497, 2.597, 17.128], [-1.561, 5.453, 17.132], [1.482, 3.245, 17.094], [1.801, 6.425, 17.067], [4.842, 4.27, 17.127], [-2.62, 4.236, 18.922], [0.449, 2.077, 18.94], [0.382, 4.88, 18.944], [3.455, 2.702, 18.947], [0.171, 7.588, 18.944], [3.26, 5.395, 18.912], [-4.584, 4.798, 20.762], [-1.523, 2.606, 20.755], [-1.593, 5.389, 20.76], [1.465, 3.232, 20.771], [1.77, 6.444, 20.747], [4.847, 4.266, 20.751], [-2.662, 4.224, 22.599], [0.421, 1.999, 22.631], [0.382, 4.861, 22.577], [3.428, 2.673, 22.534], [0.246, 7.58, 22.581], [3.2, 5.408, 22.589]]}}], "notes_on_the_results": {"notes": ["the search could add or remove atoms at the chemical potentials given, as if from a reservoir, and the interface energy includes what that gained; had the two crystals been their only source, with pure elements left over, the same cells would give 2.51 J/m², or less if those elements reacted in turn"]}, "run_times": ["structure search with the learned potential PET-MAD, 3 runs (177 to 240 atoms): 882 to 1,418 s each on 16 vCPUs (AMD EPYC).", "r²SCAN relaxation in our DFT code, 3 runs (177 to 240 atoms): 245 to 517 s each on 16 vCPUs (AMD EPYC, Intel Xeon).", "r²SCAN single point in our DFT code (218 atoms): 1,108 s on 16 vCPUs (AMD EPYC).", "r²SCAN single point in our DFT code, 2 runs (177 to 240 atoms): 172 to 261 s each on 16 vCPUs (AMD EPYC, Intel Xeon)."]}